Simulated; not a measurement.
{"material": "A free film of monoclinic (P2₁/c) HfO2 with (-111) faces, 6 layers of cations thick, at its crystal's own lattice, with 2 × (H2O taken up) on each face of the cell, doped with 1 × (2 N for O and 1 O vacancy) in the cell", "series": ["A free film of monoclinic (P2₁/c) HfO2 with (-111) faces, 6 layers of cations thick, at its crystal's own lattice, with both faces ended alike, doped with 1 × (2 N for O and 1 O vacancy) in the cell. What changes is the ending.", "A free film of monoclinic (P2₁/c) HfO2 with (-111) faces, 6 layers of cations thick, at its crystal's own lattice, with 2 × (H2O taken up) on each face of the cell, doped with 1 × (a dopant's neutral group) in the cell. What changes is the dopant.", "A free film of a compound in the phase monoclinic (P2₁/c) with (-111) faces, 6 layers of cations thick, at its crystal's own lattice, with 2 × (H2O taken up) on each face of the cell, doped with 1 × (2 N for O and 1 O vacancy) in the cell. What changes is the compound.", "A free film of HfO2, 6 layers of cations thick, with 4 in each, at its crystal's own lattice, with 2 × (H2O taken up) on each face of the cell, doped with 1 × (2 N for O and 1 O vacancy) in the cell. What changes is the phase and its face."], "method": "Plane-wave PAW DFT in VASP 6.6.1, with static nuclei and a 600 eV cutoff, on a neutral periodic film of Hf24O49H8N2 with 14 Å of vacuum and a dipole correction. It was cut from the crystal's r²SCAN+rVV10 structure (indexed on a cell of 5.087, 5.183 and 5.249 Å at 90.0°, 99.3° and 90.0°), with a face of 6.693 × 7.262 Å at 63.7°. Energies are on a 1×2 k-mesh that is shifted off Γ. Levels are on a 2×2 one with Γ, which can miss a band's edge, and so are HSE06's energies, as differences from r²SCAN+rVV10's. One-shot HSE06 is HSE06's energy and levels on r²SCAN+rVV10's orbitals, without self-consistency. There is no vibrational energy, substrate or electrode. The cell has 24 cation sites, 4 in each layer, so the dopants aren't dilute. At each depth the learned potential PET-MAD, with an electrostatic term of ours, searched their sites and surroundings, from the undoped film's r²SCAN+rVV10 structure. The dopants stay in the named layers of cations, or for an anion beside them, and anything that only balances their charge may lie about a layer further. The middle is only 2 layers under a face's, so it isn't the bulk. It is both central layers, which dopants may share, so the sign of the vacuum's step there can depend on which the search took. The faces' water and hydroxyls start as in the undoped film. Their protons may move, and their O may be replaced or taken, but they weren't otherwise searched again. A vacancy is the undoped film's site that ends empty, so one at an adsorbed water's or hydroxyl's place means that this has filled the vacancy in the lattice. r²SCAN+rVV10 relaxed the lowest few, with every atom free and steps from PET-MAD, and the other functionals' values are single points on the lowest that keeps the phase, or failing that the lowest. For the solution energy the undoped film takes up 2 NH3 and gives off 3 H2O, with molecules as free ones at 0 K. By our own mark, a doped film keeps its phase if the bonds of the half of its cations that lie furthest from the dopants are, as vectors, within 0.16 Å of the undoped film's on average.", "known_errors": ["r²SCAN+rVV10's segregation energies, against 4 estimated from annealed surfaces (Y in ZrO2 and Al2O3, Ca in MgO and Mg in Al2O3): 143% off on average (our mark is 50%), and 3 are too large in size; 4 of 4 have the right sign. This missed our marks. Their trends across dopants, and the solution energies, are unchecked.", "The crystals' ionisation energies in HSE06, one-shot or self-consistent, against 9 from photoemission on oxides and GaN: 7% off on average (our mark is 10%), and 3 are too large in size; the changes between them are 71% off (mark 50%), and 24 of 27 go the right way. This missed our marks.", "A search with twice the effort, from another seed, found a lower form, by over 0.05 eV a cell, in 3 of 35 of the dopants' depths that keep their phase. The largest gain was 1.05 eV a cell, or 70% of their mean solution energy.", "With hydrogen on the faces, the levels depend on which of several nearly tied arrangements is lowest. In 33 of our first 94 watered films with several forms, those within 0.1 eV of each other differed by over 0.5 eV in the vacuum's step, and by up to 1.9 eV, or 30% of an ionisation energy.", "In PBEsol, Quantum ESPRESSO's energies for each area differ from VASP's by 1.1% on average, in 82 of our bare films.", "On average over the 348 of our bare HfO2 films that had both, one-shot HSE06 differs from self-consistent HSE06 by 0.3% in the energy for each area, +0.05 eV (+0.6%) in the ionisation energy and +0.13 eV (+2.5%) in the gap.", "Another code, our DFT code, with its own PAW files, puts the polar, antipolar and tetragonal crystals' r²SCAN+rVV10 energies over the monoclinic's within 2.1 meV per cation of VASP's, and within 3.5%.", "A dopant's own empty level may be further off. One-shot gaps are wider than self-consistent ones by 10% in TiO2, 32% in CeO2, and within 5% of them in our other compounds that had both.", "A doped film often has several nearly tied forms, and which is lowest can change the vacuum's step by 1 eV, or as much as its whole size."], "thickness_at_the_crystal's_density_nm": 1.88, "segregation_energy_eV_per_N": {"about": "The film's energy with the dopants there, over that with them in its middle.", "in the top layer": {"r²SCAN+rVV10": -2.179, "r²SCAN": -2.135, "PBEsol": -1.889, "LDA": -1.972, "one-shot HSE06": -1.987, "methods_agree_on_the_sign": "yes"}, "in the second layer": {"r²SCAN+rVV10": -0.038, "r²SCAN": -0.031, "PBEsol": -0.049, "LDA": -0.057, "one-shot HSE06": -0.022, "methods_agree_on_the_sign": "too close to tell"}}, "about_the_edges": "Against the vacuum beside each face. The film's own edges are its last filled and first empty levels, wherever in the film they lie.", "the_undoped_film's_own_edges_eV": {"r²SCAN+rVV10": {"top": {"ionisation_energy": 6.5, "electron_affinity": 1.89}, "bottom": {"ionisation_energy": 6.51, "electron_affinity": 1.89}, "gap": 4.61}, "one-shot HSE06": {"top": {"ionisation_energy": 7.24, "electron_affinity": 1.43}, "bottom": {"ionisation_energy": 7.24, "electron_affinity": 1.43}, "gap": 5.81}}, "about_the_sites": "Coordinations are Hoppe's effective ones, with their weighted bond lengths, and charges are Bader's. A vacancy's place is the undoped film's O site that is left over when the others are paired with the doped film's anions. Those often move so that two or more sites share the vacancy, and another of them, a few Å away, could then as well have been given.", "with_the_dopants": {"in the top layer": {"search": "PET-MAD relaxed 1398 starts, of which 0 left the phase, and r²SCAN+rVV10 relaxed 4. The others ended +0.15, +0.15 and +0.15 eV from this one.", "r²SCAN+rVV10_change_in_the_bonds_far_from_them_A": 0.0, "that_change_in_each_layer_from_the_top_A": [0.33, 0.05, 0.01, 0.0, 0.0, 0.0], "solution_energy_eV_per_N": {"r²SCAN+rVV10": 1.209, "r²SCAN": 1.173, "PBEsol": 1.099, "LDA": 1.271, "one-shot HSE06": 1.057, "methods_agree_on_the_sign": "yes"}, "change_from_the_undoped_film_in_the_top's_vacuum_over_the_bottom's_eV": {"r²SCAN+rVV10": -0.78, "r²SCAN": -0.79, "PBEsol": -0.77, "LDA": -0.79}, "the_film's_own_edges_eV": {"r²SCAN+rVV10": {"top": {"ionisation_energy": 5.67, "electron_affinity": 1.12}, "bottom": {"ionisation_energy": 6.46, "electron_affinity": 1.9}, "gap": 4.55}, "one-shot HSE06": {"top": {"ionisation_energy": 6.38, "electron_affinity": 0.78}, "bottom": {"ionisation_energy": 7.17, "electron_affinity": 1.56}, "gap": 5.61}}, "r²SCAN+rVV10_sites": [{"what": "N", "depth_under_the_top_layer_A": -1.77, "as": "1 NH2 on 2 cations at 2.33 Å, -0.64 e"}, {"what": "N", "depth_under_the_top_layer_A": -1.5, "distances_to_those_before_A": [3.63], "as": "1 NH2 on 2 cations at 2.27 Å, -0.62 e"}, {"what": "O vacancy", "depth_under_the_top_layer_A": -2.3, "distances_to_those_before_A": [3.51, 3.36]}]}, "in the second layer": {"search": "PET-MAD relaxed 1401 starts, of which 0 left the phase, and r²SCAN+rVV10 relaxed 3. Of PET-MAD's starts, 1 came from the forms that like dopants or hosts take. The others ended +0.18 and +0.18 eV from this one.", "r²SCAN+rVV10_change_in_the_bonds_far_from_them_A": 0.0, "that_change_in_each_layer_from_the_top_A": [0.15, 0.43, 0.03, 0.01, 0.0, 0.0], "solution_energy_eV_per_N": {"r²SCAN+rVV10": 3.35, "r²SCAN": 3.277, "PBEsol": 2.939, "LDA": 3.186, "one-shot HSE06": 3.023, "methods_agree_on_the_sign": "yes"}, "change_from_the_undoped_film_in_the_top's_vacuum_over_the_bottom's_eV": {"r²SCAN+rVV10": 0.32, "r²SCAN": 0.32, "PBEsol": 0.29, "LDA": 0.28}, "the_film's_own_edges_eV": {"r²SCAN+rVV10": {"top": {"ionisation_energy": 6.42, "electron_affinity": 2.92}, "bottom": {"ionisation_energy": 6.11, "electron_affinity": 2.6}, "gap": 3.51}, "one-shot HSE06": {"top": {"ionisation_energy": 7.05, "electron_affinity": 2.5}, "bottom": {"ionisation_energy": 6.73, "electron_affinity": 2.18}, "gap": 4.55}}, "r²SCAN+rVV10_sites": [{"what": "O vacancy", "depth_under_the_top_layer_A": 2.96}, {"what": "N", "depth_under_the_top_layer_A": 2.42, "distances_to_those_before_A": [3.97], "as": "1 N on 4 cations at 2.08 Å, -1.64 e"}, {"what": "N", "depth_under_the_top_layer_A": 2.38, "distances_to_those_before_A": [2.25, 3.69], "as": "1 N on 4 cations at 2.16 Å, -1.74 e"}]}, "in the middle": {"search": "PET-MAD relaxed 870 starts, of which 2 left the phase, and r²SCAN+rVV10 relaxed 5. The others ended +0.12, +0.12, +0.25 and +0.41 eV from this one.", "r²SCAN+rVV10_change_in_the_bonds_far_from_them_A": 0.02, "that_change_in_each_layer_from_the_top_A": [0.06, 0.14, 0.43, 0.03, 0.01, 0.0], "solution_energy_eV_per_N": {"r²SCAN+rVV10": 3.388, "r²SCAN": 3.308, "PBEsol": 2.988, "LDA": 3.243, "one-shot HSE06": 3.044, "methods_agree_on_the_sign": "yes"}, "change_from_the_undoped_film_in_the_top's_vacuum_over_the_bottom's_eV": {"r²SCAN+rVV10": 0.31, "r²SCAN": 0.31, "PBEsol": 0.28, "LDA": 0.27}, "the_film's_own_edges_eV": {"r²SCAN+rVV10": {"top": {"ionisation_energy": 6.52, "electron_affinity": 3.0}, "bottom": {"ionisation_energy": 6.21, "electron_affinity": 2.69}, "gap": 3.52}, "one-shot HSE06": {"top": {"ionisation_energy": 7.13, "electron_affinity": 2.58}, "bottom": {"ionisation_energy": 6.83, "electron_affinity": 2.27}, "gap": 4.55}}, "r²SCAN+rVV10_sites": [{"what": "O vacancy", "depth_under_the_top_layer_A": 6.05}, {"what": "N", "depth_under_the_top_layer_A": 5.57, "distances_to_those_before_A": [3.97], "as": "1 N on 4 cations at 2.08 Å, -1.65 e"}, {"what": "N", "depth_under_the_top_layer_A": 5.54, "distances_to_those_before_A": [2.23, 3.68], "as": "1 N on 4 cations at 2.16 Å, -1.75 e"}]}}, "r²SCAN+rVV10_structure_with_the_dopants_in_the_top_layer": {"cell_A": [[6.693, 0.0, 0.0], [3.221, 6.509, 0.0], [0.0, 0.0, 34.7]], "fractional_positions": {"H": "0.2379 0.5255 0.7984; 0.9670 0.6541 0.7937; 0.4491 0.9534 0.7880; 0.5883 0.7024 0.7872; 0.0037 0.5114 0.2241; 0.4781 0.1704 0.2074; 0.7329 0.0174 0.2057; 0.1716 0.1100 0.2016", "N": "0.1133 0.5934 0.7789; 0.4917 0.8273 0.7711", "O": "0.8523 0.9729 0.7491; 0.1071 0.1434 0.7410; 0.4392 0.4805 0.7400; 0.8276 0.5140 0.7266; 0.4981 0.1506 0.7078; 0.0566 0.6853 0.7005; 0.4094 0.8083 0.6938; 0.7990 0.2137 0.6721; 0.1524 0.3347 0.6630; 0.7106 0.8567 0.6561; 0.3954 0.5040 0.6429; 0.1175 0.8819 0.6307; 0.7996 0.5280 0.6184; 0.3585 0.0542 0.6124; 0.7181 0.1741 0.6017; 0.1005 0.5764 0.5821; 0.4564 0.7023 0.5719; 0.0165 0.2268 0.5653; 0.6985 0.8739 0.5531; 0.4213 0.2488 0.5404; 0.1034 0.8961 0.5280; 0.6627 0.4213 0.5218; 0.0188 0.5455 0.5109; 0.4042 0.9455 0.4921; 0.7598 0.0704 0.4811; 0.3200 0.5939 0.4750; 0.0022 0.2412 0.4625; 0.7253 0.6170 0.4498; 0.4077 0.2641 0.4369; 0.9668 0.7889 0.4314; 0.3241 0.9109 0.4211; 0.7054 0.3185 0.4009; 0.0630 0.4395 0.3906; 0.6223 0.9627 0.3847; 0.3064 0.6088 0.3707; 0.0292 0.9859 0.3611; 0.7093 0.6340 0.3462; 0.2674 0.1596 0.3406; 0.6371 0.2654 0.3294; 0.0033 0.6920 0.3111; 0.3652 0.8158 0.3017; 0.9230 0.3390 0.2934; 0.6017 0.9776 0.2753; 0.3306 0.3605 0.2728; 0.0218 0.9941 0.2572; 0.5608 0.5371 0.2525; 0.9472 0.6446 0.2367; 0.2379 0.1770 0.2173; 0.6331 0.1620 0.2086", "Hf": "0.2071 0.8122 0.7398; 0.7516 0.2665 0.7275; 0.1826 0.3836 0.7262; 0.6990 0.8249 0.7177; 0.5125 0.1936 0.6472; 0.0393 0.6416 0.6395; 0.4695 0.7451 0.6359; 0.0004 0.1936 0.6264; 0.8172 0.5632 0.5567; 0.3445 0.0086 0.5492; 0.7755 0.1137 0.5443; 0.3015 0.5604 0.5367; 0.1217 0.9299 0.4664; 0.6472 0.3778 0.4584; 0.0802 0.4803 0.4537; 0.6046 0.9286 0.4464; 0.4267 0.2986 0.3750; 0.9498 0.7465 0.3688; 0.3817 0.8521 0.3636; 0.9086 0.2963 0.3552; 0.7191 0.6724 0.2850; 0.2440 0.1214 0.2764; 0.6863 0.2253 0.2710; 0.2103 0.6727 0.2684"}}, "run_times": ["a crystal's r²SCAN+rVV10 relaxation in VASP, with steps from PET-MAD (12 atoms): 473 s on 16 vCPUs (AMD EPYC).", "a search of the faces with the learned potential PET-MAD, 4 runs (72 to 84 atoms): 205 to 496 s each on 16 vCPUs (AMD EPYC).", "a film's r²SCAN+rVV10 relaxation in VASP, with steps from PET-MAD, 16 runs (72 to 84 atoms): 936 to 1,703 s each on 16 vCPUs (AMD EPYC, Intel Xeon).", "a search of the dopants' sites with the learned potential PET-MAD, 16 runs (83 atoms): 293 to 1,676 s each on 32 vCPUs (AMD EPYC, Intel Xeon).", "a film's single points in VASP, in r²SCAN+rVV10, r²SCAN, PBEsol and the LDA, with Bader's charges by critic2, 4 runs (83 to 84 atoms): 1,396 to 2,065 s each on 16 vCPUs (AMD EPYC, Intel Xeon).", "a film's one-shot HSE06 single point in VASP, after one in r²SCAN+rVV10, 4 runs (83 to 84 atoms): 1,296 to 1,717 s each on 32 vCPUs (AMD EPYC, Intel Xeon).", "a crystal's single points in VASP, in r²SCAN+rVV10, r²SCAN, PBEsol and the LDA, with Bader's charges by critic2 (12 atoms): 213 s on 8 vCPUs (AMD EPYC).", "a crystal's one-shot HSE06 single point in VASP, after one in r²SCAN+rVV10 (12 atoms): 283 s on 8 vCPUs (AMD EPYC).", "a molecule's r²SCAN+rVV10 relaxation in VASP, and its single points in the other functionals, 2 runs (3 to 4 atoms): 344 to 457 s each on 16 vCPUs (AMD EPYC, Intel Xeon).", "a search of the dopants' sites with the learned potential PET-MAD (83 atoms): 36 s on 8 vCPUs (AMD EPYC)."]}